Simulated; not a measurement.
{"formula": "Hg3ZnS4", "space_group": "P-43m", "property": "Seebeck coefficient against doping and temperature", "of": {"carriers": "holes"}, "method": {"name": "Boltzmann equation at a constant relaxation time, on r²SCAN's bands with spin–orbit coupling and without rVV10", "program": "The DFT code and BoltzTraP2 26.3.1", "known_error": "In our tests on 18 doped crystals with gaps under 1 eV in r²SCAN, it missed 76 measured coefficients by 24 μV/K in the median, and nine in ten by under 100."}, "notes": ["BoltzTraP2 interpolated the bands from 133 k-points that symmetry leaves distinct, and misses further points near the edges by about 2 meV.", "The undoped values hang on the gap, and the coefficient above all on the assumption that electrons and holes have the same relaxation time. At 300 K they hold only for a perfect crystal, since a real one's defects can outnumber so few carriers.", "Each mass is that of one parabolic band with as many holes and the same conductivity or Seebeck coefficient. Those are of the holes alone, and count the undoped crystal's own among them.", "While one sign of carrier conducts, the coefficient depends on how the relaxation time changes with energy, and not on its length. The second set of values has scattering in proportion to the density of states, which in doped crystals missed measurements by more, nearly always falling short, and sometimes had the wrong sign.", "Doping only moves the Fermi level in the static crystal's bands, which is crude at 10²¹ per cm³. Phonon drag and polarons are left out, and whether the crystal can be so doped or so heated isn't calculated."], "caution": "Some of these results are doubtful; see the notes after them.", "values": {"net_doping_per_cm3": [1e+18, 1e+19, 1e+20, 1e+21], "seebeck_coefficient_microvolt_per_K": {"300 K": [603, 406, 216, 67], "600 K": [141, 482, 299, 123], "900 K": [-125, 248, 345, 164]}, "seebeck_coefficient_with_scattering_by_density_of_states_microvolt_per_K": {"300 K": [503, 326, 164, 44], "600 K": [-361, -223, 228, 83], "900 K": [-180, -266, -62, 111]}, "conductivity_over_relaxation_time_1e18_per_ohm_m_s": {"300 K": [0.029, 0.29, 3.0, 31], "600 K": [0.064, 0.3, 3.0, 30], "900 K": [0.57, 0.47, 3.0, 29]}, "undoped_seebeck_coefficient_microvolt_per_K": {"300 K": -544, "600 K": -243, "900 K": -151}, "undoped_seebeck_coefficient_with_scattering_by_density_of_states_microvolt_per_K": {"300 K": -604, "600 K": -266, "900 K": -165}, "undoped_conductivity_over_relaxation_time_1e18_per_ohm_m_s": {"300 K": 0.00081, "600 K": 0.11, "900 K": 0.65}, "undoped_carriers_of_each_sign_per_cm3": {"300 K": 1900000000000000.0, "600 K": 3.1e+17, "900 K": 2.3e+18}, "fermi_level_below_the_valence_band_top_eV": {"300 K": [-0.1, -0.04, 0.03, 0.17], "600 K": [-0.27, -0.15, -0.03, 0.15], "900 K": [-0.38, -0.28, -0.1, 0.13]}, "conductivity_mass_in_electron_masses": {"300 K": [0.97, 0.96, 0.95, 0.92], "600 K": [0.94, 0.94, 0.93, 0.94], "900 K": [0.95, 0.95, 0.95, 0.97]}, "seebeck_mass_in_electron_masses": {"300 K": [2.3, 2.3, 2.4, 2.3], "600 K": [2.3, 2.4, 2.3, 2.3], "900 K": [2.3, 2.3, 2.3, 2.3]}, "highest_power_factor_over_relaxation_time_1e10_W_per_m_K2_s": {"300 K": 17, "600 K": 46, "900 K": 79}, "doping_at_that_power_factor_per_cm3": {"300 K": 3e+20, "600 K": 9e+20, "900 K": 1e+21}, "seebeck_coefficient_at_that_power_factor_microvolt_per_K": {"300 K": 127, "600 K": 133, "900 K": 164}, "gap_of_these_bands_eV": 0.4}, "structure": {"cell": {"a": 5.757}, "sites": [["Hg", "3c", 0, 0.5, 0.5], ["Zn", "1a", 0, 0, 0], ["S", "4e", 0.2343, 0.2343, 0.2343]], "relaxed_in": "r²SCAN+rVV10", "starting_structure": "a calculated one from the Alexandria database"}, "ground_state": {"method": "r²SCAN+rVV10", "program": "dft", "energy_above_hull_meV_per_atom": 42, "magnetic_order": "none"}, "notes_on_the_results": {"notes": ["The undoped crystal's own electrons and holes change the coefficient by 10 μV/K or more up to 10¹⁹ per cm³ at 600 K and up to 10¹⁹ at 900 K, and the second set's often at heavier doping and lower temperature too. Those values, of which some even have their sign reversed, hang on the gap, and on giving electrons and holes the same relaxation time. r²SCAN usually makes a gap too narrow. HSE06 gives these bands a gap of 1.04 eV.", "The bands have a gap of 0.40 eV, against a gap of 0.44 eV without spin–orbit coupling.", "Within 0.3 eV of their top, the valence bands have maxima at Γ (one valley) and at Γ (one valley, shared by 2 bands, 0.04 eV lower).", "The highest power factor is sought among the dopings of 10¹⁷ to 10²¹ per cm³ that give the coefficient the carriers' own sign, and leave the Fermi level within 0.5 eV of the gap. At 900 K it is still rising at one of those limits.", "The remaining notes are on the crystal's structure and ground state.", "In r²SCAN+rVV10, a gap as narrow as this crystal's is often half the real one, or less."]}, "run_times": {"this_property": ["r²SCAN single point, 2 runs (8 atoms): 4 s (54 k-points) and 6 s (256 k-points) on 4 vCPUs (AMD EPYC).", "r²SCAN single point with band energies, 2 runs (8 atoms, 128 k-points): 5 s (bands at 2 k-points) and 12 s (bands at 48 k-points) on 4 vCPUs (AMD EPYC).", "r²SCAN+SOC single point with band energies, 3 runs (8 atoms, 5×5×5 k-mesh): from 10 s (bands at 19 k-points) to 21 s (bands at 62 k-points) on 16 vCPUs (AMD EPYC), summing to 44 s.", "r²SCAN+SOC single point with band energies (8 atoms, 5×5×5 k-mesh, bands at 8 k-points): 22 s on 4 vCPUs (AMD EPYC).", "BoltzTraP2, band interpolation and Boltzmann transport (8 atoms, 14 bands, 133 irreducible k-points): 9 s on 4 vCPUs (AMD EPYC).", "BoltzTraP2, band interpolation and search for valleys (8 atoms, 14 bands, 133 irreducible k-points): 9 s on 4 vCPUs (AMD EPYC).", "Together these used 16 vCPU-minutes."]}}